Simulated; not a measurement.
{"fragment": "CH3CH2I", "formula": "C2H5I", "covered_by": "PF3*, 4 in the cell, or 3.6 a nm²", "face": "Mo(110)", "about": "Part of a network of reactions for the thermal atomic layer deposition of Mo on itself. The slab was cut from the crystal at rev-vdW-DF2's lattice (a = 3.149 Å), and is 6.7 Å thick, with its lowest 50% of atoms held. In rev-vdW-DF2's tests of this slab with Cl, CO and an adatom, a finer k-mesh than the energies' moved an energy of adsorption by up to 0.03 eV (1.5%), a wider cell (where the site was the same) by 0.02 eV (0.8%), and more held layers by 0.02 eV (0.9%), where the percentages are of those energies' mean size. ", "method": "Plane-wave PAW DFT in our DFT code. rev-vdW-DF2 made the structures and vibrations, from starts that learned potentials proposed, and r²SCAN+rVV10, optB88-vdW and RPBE are single points on those structures. optB88-vdW is close kin to rev-vdW-DF2, so their agreement shows little. RPBE has no dispersion, so it binds large fragments too weakly, to the slab and to each other. A star marks what is adsorbed. Energies are electronic, with no zero-point energy unless they say so. PET-MAD ran with D3 dispersion. The slab is Mo64, with its lowest 32 atoms held, in a cell of 1.12 nm² by 25 Å, with a dipole correction. Its k-mesh is 2×2 shifted for structures and 3×3 for energies, which are extrapolated from a Gaussian smearing of 0.2 eV. Each energy had a search for lower electronic states. rev-vdW-DF2's also tested for a magnet, and the other methods have spin only where it found one. In a bond or a structure the slab's atoms are marked (s) and the layer's (l), and z is from the slab's highest atom under the layer alone. Atoms count as bonded within 1.22 times the sum of their covalent radii plus 0.1 Å, and hollows of different stacking aren't told apart. Wavenumbers are with the slab held still, so by the reduced mass the stretch of a bond to one of its atoms is too low, by up to about half where that atom is much the lighter. The layer is held still too, so the stretch of a heavy atom's bond to one of its light atoms can be several times too low. The layer's copies are spectators, and whatever the equation names is added to them. Every structure has that same count, which stay whole on the slab but are arranged anew, and its energy is taken against the layer alone, as its own search arranged it, which needn't be the lowest way. What is added can squeeze the spectators into the rest of a small cell, which can cost more than on a wide face at this coverage. Only a metal atom that is added, bare or in a complex, may bond to spectators, and not if one of its ligands is their like. Any other bond to one counts as another species, and so as another step. Whether such a layer would form, or last at a process's temperature, isn't tested here.", "the_layer_alone_in_rev-vdW-DF2": {"copies_by_their_bonds": {"P to 2 Mo": 4}}, "known_errors": ["Against 9 binding energies of H, O and small molecules on Ru, Rh and Ir, derived from measurements, the mean absolute error was 0.33 eV (29% of the mean size) in rev-vdW-DF2, 0.49 (43%) in r²SCAN+rVV10, 0.33 (29%) in optB88-vdW and 0.29 (25%) in RPBE. In rev-vdW-DF2, all of them were too strong. RPBE's error is mostly that of NH₃ and two alkanes, which it binds too weakly or not at all. In rev-vdW-DF2, 7 differences between them of over 0.2 eV (0.61 on average) were 25% off, and 100% had the right sign. So rev-vdW-DF2 missed our pass mark (0.2 eV and 25%, with differences under 50% off and 85% right in sign). Trends between faces are barely tested. No measured case had a halogen, a precursor or a large ligand, or was on Mo or a compound.", "That check is of clean faces. Among spectators only two values were checked, water's binding among O on Ru and CO's barrier to burning among O on Rh (with 0.44 of a layer, against the measured 0.5), and the mean absolute error was 0.18 eV (20% of the mean size) in rev-vdW-DF2, 0.33 (37%) in r²SCAN+rVV10, 0.18 (21%) in optB88-vdW and 0.27 (30%) in RPBE. These are too few for a pass.", "A lower arrangement may exist. A fragment that is no step's reactant has seldom had such a start.", "Of 161 random states and tops on covered faces, a search twice as long from another seed found one lower by over 0.1 eV for 29 (18%), by 1.12 eV at most, and only a higher one for 25. It found one for 1 of the 2 that had none.", "In 14 random cases with no spin in the narrower cells, VASP's r²SCAN+rVV10 gave the saddles' heights over their two ends within 0.008 eV of this program's on average (1.0% of their mean size), and 0.04 eV at worst."], "search": "The learned potential PET-MAD relaxed 72 starts, and then 32 changes to the lowest. Another learned potential relaxed the lowest again. DFT relaxed 5 of the proposed structures.", "reaction": "CH3CH2I(g) → CH3CH2I*", "its_energy_eV": {"covered": {"rev-vdW-DF2": -1.74, "r²SCAN+rVV10": -1.81, "optB88-vdW": -1.83, "RPBE": -0.62, "range": "1.21 eV, 81% of their mean size (0.09 eV without RPBE)", "signs": "agree"}, "clean": {"rev-vdW-DF2": -1.41, "r²SCAN+rVV10": -1.55, "optB88-vdW": -1.41, "RPBE": -0.56}}, "rise_from_the_clean_face_eV": {"rev-vdW-DF2": -0.33, "r²SCAN+rVV10": -0.25, "optB88-vdW": -0.42, "RPBE": -0.07, "range": "0.35 eV, 131% of their mean size (0.17 eV without RPBE)", "signs": "agree"}, "in_rev-vdW-DF2": {"bonded": "I to 3 Mo", "bonded_on_the_clean_face": "I to 2 Mo", "bonds_to_the_slab_Å": {"I8–Mo(s)": [2.79, 2.85, 3.24]}, "own_bonds_Å": {"C1–H2": 1.1, "C1–H3": 1.1, "C1–H4": 1.11, "C1–C5": 1.49, "C5–H6": 1.09, "C5–H7": 1.09, "C5–I8": 2.33}, "bader_charge_e": 0.04, "bader_charges_e": {"C1": 0.02, "H2": 0.02, "H3": 0.06, "H4": -0.03, "C5": -0.12, "H6": 0.06, "H7": 0.06, "I8": -0.03}, "work_function_eV": {"the_layer_alone": 5.43, "with_it": 4.92}, "wavenumbers_cm-1": "56 71 85 93 119 152 218 239 335 708 888 902 1036 1086 1197 1315 1388 1402 1412 2792 2938 2976 3015 3094", "to_the_nearest_spectators_Å": ["I8–F(l) 3.51", "I8–F(l) 3.64", "I8–F(l) 3.81"], "structure_Å": "C1 0.00 0.00 3.24; H2 -0.98 0.08 2.75; H3 0.07 0.83 3.96; H4 0.80 0.20 2.49; C5 0.19 -1.31 3.92; H6 1.14 -1.44 4.44; H7 -0.67 -1.65 4.52; I8 0.34 -3.04 2.38; Mo(s) -0.20 -5.08 -0.08; Mo(s) -1.12 -2.46 0.01; Mo(s) 1.65 -2.50 -0.03; F(l) 0.78 -6.42 3.23; F(l) 3.32 -1.13 3.22; F(l) 3.52 -5.03 3.05"}, "run_times": ["a search for a fragment's layers with the learned potential PET-MAD (100 atoms): 1,724 s on 16 vCPUs (AMD EPYC).", "anneals by molecular dynamics, and relaxations with a learned potential, and not DFT (80 atoms): 136 s on one shared H100.", "relaxations with a learned potential, and not DFT, 2 runs (80 to 88 atoms): 2 to 3 s each on one shared H100.", "rev-vdW-DF2 relaxation of a slab in our DFT code, 9 runs (80 to 88 atoms): 126 to 508 s each on 16 vCPUs (AMD EPYC, Intel Xeon).", "rev-vdW-DF2 single point on a slab in our DFT code, with a search for lower electronic states, 5 runs (80 to 88 atoms): 33 to 747 s each on 16 vCPUs (AMD EPYC, Intel Xeon).", "a search for a fragment's poses with the learned potential PET-MAD (72 atoms): 280 s on 16 vCPUs (AMD EPYC).", "a search for a fragment's poses among spectators with the learned potential PET-MAD (88 atoms): 422 s on 16 vCPUs (AMD EPYC).", "r²SCAN+rVV10 single point on a slab in our DFT code, with a search for lower electronic states, 2 runs (80 to 88 atoms): 241 to 423 s each on 16 vCPUs (AMD EPYC, Intel Xeon).", "optB88-vdW single point on a slab in our DFT code, with a search for lower electronic states, 2 runs (80 to 88 atoms): 72 to 75 s each on 16 vCPUs (AMD EPYC).", "RPBE single point on a slab in our DFT code, with a search for lower electronic states, 2 runs (80 to 88 atoms): 52 to 65 s each on 16 vCPUs (AMD EPYC).", "rev-vdW-DF2 force constants of an adsorbate by finite differences in our DFT code, 2 runs (88 atoms): 647 to 916 s each on 16 vCPUs (Intel Xeon)."]}